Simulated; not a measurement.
{"formula": "Tl3AsSe3", "space_group": "R3m", "property": "the gap and the moments in a hybrid functional", "method": {"name": "a hybrid functional, starting from the crystal as relaxed in r²SCAN+rVV10", "program": "dft", "settings": {"hybrid": "r2SCAN0"}, "run_in": "r²SCAN0", "as_run": ["The DFT code calculated the crystal as relaxed in r²SCAN+rVV10, with no atom moved, in r²SCAN0, which has 25% exact exchange at every range, with the rest of exchange and correlation from r²SCAN."], "in_general": "Bands and any moments are made self-consistent in the hybrid from the ground state's magnetic order, with atoms held and without spin–orbit coupling. The less a crystal screens, the more exact exchange it needs. In our tests against 125 nonmagnetic solids' measured gaps, HSE06 was mostly nearer where PBE0 gave under 5 eV, which averaged 0.5 too wide. PBE0 was nearer above. Beyond 6.5 eV both fell short. The DFT code gives the levels and the moments, and our own scripts find the band edges among them.", "caveats": ["Spin–orbit coupling, which is left out, may narrow this gap. In our tests on 202 insulators with thallium, pooled over methods from PBE and r²SCAN to hybrids and G₀W₀, it took 0.15 eV off the gap in the median, and up to 1.0."]}, "notes": ["The DFT code calculated the crystal as relaxed in r²SCAN+rVV10, with no atom moved, in r²SCAN0, which has 25% exact exchange at every range, with the rest of exchange and correlation from r²SCAN."], "structure": {"cell": {"a": 9.901, "c": 7.114}, "sites": [["Tl", "9b", 0.1288, 0.8712, 0], ["As", "3a", 0, 0, 0.5906], ["Se", "9b", 0.1257, 0.8743, 0.4428]], "relaxed_in": "r²SCAN+rVV10", "starting_structure": "a calculated one from the Materials Project"}, "values": {"band_gap_by_r²SCAN0_in_eV": 1.82}, "notes_on_the_results": {"notes": ["Band gap (r²SCAN0): 1.82 eV, direct, at the zone-boundary point k = (0, 1, 0.5). Spin–orbit coupling, which is left out, may narrow this gap. In our tests on 202 insulators with thallium, pooled over methods from PBE and r²SCAN to hybrids and G₀W₀, it took 0.15 eV off the gap in the median, and up to 1.0. r²SCAN+rVV10's own gap is 0.74 eV, and direct. Here k is in the reciprocal axes of the conventional cell."]}, "run_times": {"this_calculation": ["r²SCAN0 single point (7 atoms, 100 k-points): 4.3 min on 16 vCPUs (AMD EPYC).", "r²SCAN0 single point with band energies (7 atoms, 100 k-points, bands at 2 k-points): 4.9 min on 16 vCPUs (AMD EPYC).", "Together these used 2.5 vCPU-hours."]}}